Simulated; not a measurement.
{"formula": "Sr2MgBiSb", "space_group": "Cmc2_1", "property": "infrared spectrum", "method": {"name": "r²SCAN+rVV10, from the harmonic vibrations at Γ and the Born charges, with the response to a field in r²SCAN", "program": "dft", "known_error": "In our tests of r²SCAN on 200 measured infrared and Raman lines of 41 crystals, half of the frequencies were within 1.6% and nine in ten within 7%, soft ones worst, but no intensity was compared with a measurement."}, "notes": ["By symmetry, the optical modes are 5A2, seen in Raman spectra alone; and 9A1 + 4B1 + 9B2, seen in both Raman and infrared spectra.", "Only a few kinds of bond are examined in naming a mode's motion, so it may also stretch others.", "The lines are at their harmonic, transverse frequencies. Stability away from Γ wasn't calculated. Intensities are areas, averaged over directions and for a mole of the formula as it's written. A relative one has the largest as 100, and is null where symmetry forbids the line. Brackets give the direction of the field that is absorbed. Only the main shares of the kinetic energy are given.", "The values leave out spin–orbit coupling.", "The remaining notes are on the crystal's structure and ground state.", "Without spin–orbit coupling, the gap in r²SCAN+rVV10 of a compound of Pb, Bi or Po can be far wider than the real one, as it is in PbTe and Bi₂Te₃.", "With spin–orbit coupling a gap in r²SCAN+rVV10 is usually too narrow, so it needn't be nearer the real one than the gap without."], "caution": "Some of these results are doubtful; see the notes after them.", "structure": {"cell": {"a": 4.802, "b": 17.878, "c": 8.069}, "sites": [["Sr", "4a", 0, 0.0297, 0], ["Sr", "4a", 0, 0.2056, 0.3367], ["Mg", "4a", 0, 0.4046, 0.1571], ["Bi", "4a", 0, 0.4336, 0.7879], ["Sb", "4a", 0, 0.1708, 0.7431]], "relaxed_in": "r²SCAN+rVV10", "starting_structure": "a calculated one from the Open Quantum Materials Database"}, "values": {"infrared_active_lines": 22, "strongest_line_cm-1": 123, "its_intensity_km_per_mol": 201, "total_intensity_km_per_mol": 1045, "highest_polar_longitudinal_frequency_cm-1": 264, "lines": [{"frequency_cm-1": 49, "symmetry": "A1 (∥ c)", "relative_intensity": 2, "raman_active": true, "kinetic_energy": "Bi 57%, Sr 24%, Sb 18%"}, {"frequency_cm-1": 63, "symmetry": "B2 (∥ b)", "relative_intensity": 2, "raman_active": true, "kinetic_energy": "Sb 44%, Sr 33%, Bi 20%"}, {"frequency_cm-1": 63, "symmetry": "A2", "relative_intensity": null, "raman_active": true, "kinetic_energy": "Bi 37%, Sr 36%, Sb 25%"}, {"frequency_cm-1": 67, "symmetry": "A1 (∥ c)", "relative_intensity": 0, "raman_active": true, "kinetic_energy": "Sb 39%, Bi 30%, Sr 28%"}, {"frequency_cm-1": 73, "symmetry": "B1 (∥ a)", "relative_intensity": 2, "raman_active": true, "kinetic_energy": "Sr 39%, Bi 33%, Sb 27%"}, {"frequency_cm-1": 79, "symmetry": "B2 (∥ b)", "relative_intensity": 0, "raman_active": true, "kinetic_energy": "Bi 67%, Sb 16%"}, {"frequency_cm-1": 79, "symmetry": "A1 (∥ c)", "relative_intensity": 3, "raman_active": true, "kinetic_energy": "Sr 84%"}, {"frequency_cm-1": 80, "symmetry": "A2", "relative_intensity": null, "raman_active": true, "kinetic_energy": "Bi 56%, Sb 35%"}, {"frequency_cm-1": 91, "symmetry": "A1 (∥ c)", "relative_intensity": 7, "raman_active": true, "kinetic_energy": "Bi 47%, Sb 28%, Sr 23%"}, {"frequency_cm-1": 93, "symmetry": "B2 (∥ b)", "relative_intensity": 27, "raman_active": true, "kinetic_energy": "Sr 53%, Bi 45%"}, {"frequency_cm-1": 94, "symmetry": "B2 (∥ b)", "relative_intensity": 6, "raman_active": true, "kinetic_energy": "Sb 53%, Sr 26%, Bi 19%"}, {"frequency_cm-1": 102, "symmetry": "B1 (∥ a)", "relative_intensity": 2, "raman_active": true, "kinetic_energy": "Sr 58%, Sb 27%"}, {"frequency_cm-1": 102, "symmetry": "A2", "relative_intensity": null, "raman_active": true, "kinetic_energy": "Sr 79%"}, {"frequency_cm-1": 107, "symmetry": "A2", "relative_intensity": null, "raman_active": true, "kinetic_energy": "Sr 79%, Sb 17%"}, {"frequency_cm-1": 114, "symmetry": "A1 (∥ c)", "relative_intensity": 4, "raman_active": true, "kinetic_energy": "Sr 79%"}, {"frequency_cm-1": 119, "symmetry": "A1 (∥ c)", "relative_intensity": 35, "raman_active": true, "kinetic_energy": "Sr 74%, Sb 23%"}, {"frequency_cm-1": 123, "symmetry": "B2 (∥ b)", "relative_intensity": 15, "raman_active": true, "kinetic_energy": "Sr 68%, Sb 19%"}, {"frequency_cm-1": 123, "symmetry": "B1 (∥ a)", "relative_intensity": 100, "raman_active": true, "kinetic_energy": "Sr 69%, Bi 18%"}, {"frequency_cm-1": 125, "symmetry": "A1 (∥ c)", "relative_intensity": 48, "raman_active": true, "kinetic_energy": "Sr 48%, Sb 47%"}, {"frequency_cm-1": 127, "symmetry": "B2 (∥ b)", "relative_intensity": 63, "raman_active": true, "kinetic_energy": "Sr 75%, Sb 19%"}, {"frequency_cm-1": 136, "symmetry": "B2 (∥ b)", "relative_intensity": 12, "raman_active": true, "kinetic_energy": "Sr 70%, Sb 20%"}, {"frequency_cm-1": 159, "symmetry": "A1 (∥ c)", "relative_intensity": 49, "raman_active": true, "kinetic_energy": "Mg 91%", "motion": "stretches Mg–Bi"}, {"frequency_cm-1": 191, "symmetry": "B2 (∥ b)", "relative_intensity": 1, "raman_active": true, "kinetic_energy": "Mg 73%, Sr 25%", "motion": "stretches Mg–Bi"}, {"frequency_cm-1": 234, "symmetry": "B2 (∥ b)", "relative_intensity": 35, "raman_active": true, "kinetic_energy": "Mg 94%", "motion": "stretches Mg–Bi and Mg–Sb"}, {"frequency_cm-1": 239, "symmetry": "A1 (∥ c)", "relative_intensity": 10, "raman_active": true, "kinetic_energy": "Mg 90%", "motion": "stretches Mg–Bi and Mg–Sb"}, {"frequency_cm-1": 250, "symmetry": "B1 (∥ a)", "relative_intensity": 95, "raman_active": true, "kinetic_energy": "Mg 88%", "motion": "stretches Mg–Sb"}, {"frequency_cm-1": 251, "symmetry": "A2", "relative_intensity": null, "raman_active": true, "kinetic_energy": "Mg 89%", "motion": "stretches Mg–Sb"}]}, "ground_state": {"method": "r²SCAN+rVV10", "program": "dft", "energy_above_hull_meV_per_atom": 1, "magnetic_order": "none"}, "notes_on_the_results": {"notes": ["The second strongest line, at 250 cm⁻¹, is 95% as strong as the strongest, so a small error could make them change places.", "The Born charges, as means over directions and each element's atoms, are 2.19 for Sr, 1.67 for Mg, −2.89 for Bi and −3.15 for Sb. A line's dipole needn't follow from the mean Born charges, since their principal values run from 1.35 to 3.19 for Sr."]}, "run_times": {"this_property": ["r²SCAN+rVV10 finite-difference Γ-point phonons with their ground state (10 atoms, 80 k-points): 92 s on 16 vCPUs (AMD EPYC).", "r²SCAN DFPT permittivity and Born charges with their ground state (10 atoms, 80 k-points, further k-points of its own for the field's response): 59 s on 16 vCPUs (AMD EPYC).", "Together these used 40 vCPU-minutes."]}}